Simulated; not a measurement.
{"formula": "PaCu4Si3", "space_group": "P4/mmm", "property": "optical response and colour of a metal", "method": {"name": "r²SCAN", "program": "dft", "known_error": "In our tests on 21 metals, its reflectance near 633 nm missed the measured one by 4 percentage points in the median, but by 19 to 28 in copper, TiN and AuAl₂, and in an earlier test by 38 in VN."}, "notes": ["The spectrum is that of independent particles, without local fields or spin–orbit coupling. The free electrons' damping isn't calculated, but taken as 0.1 eV. The transitions between bands are smeared by 0.1 eV, and their lifetimes, which would smooth peaks and dips, are left out.", "A reflectance is a flat surface's at normal incidence, and the colour is that of its mirror reflection in daylight. They and ε are means over polarisations. The film is free-standing and has that mean ε, and the sunlight is AM1.5G. The sphere is far smaller than the wavelength, and a value for a range is a mean over photon energy.", "r²SCAN puts the filled d bands of Cu too high, so any transitions from them begin too low, in a true metal by some tenths of an eV. Correlation, which makes the electrons of a narrow f band heavier, is left out, so the real plasma energies are probably lower. r²SCAN misplaces the f levels of Pa, so the transitions from or to them are unreliable.", "The lowest plasmon is taken as the first energy at which ε₁ rises through zero with an ε₂ under 2, or under 5 if that zero is sharp. The strongest peak of energy loss can lie far higher. Over 8 eV ε₁ often grazes zero, so the plasmon can be many eV wide, and another zero could have counted. Its energy hasn't been tested against measurement.", "The remaining notes are on the crystal's structure and ground state.", "Few compounds of Pa have been made, so a missing competing phase is likelier than usual.", "DFT can miss strong correlation in the 5f bands of protactinium, so the real states at the Fermi level may be quite different."], "structure": {"cell": {"a": 3.981, "c": 7.49}, "sites": [["Pa", "1a", 0, 0, 0], ["Cu", "4i", 0, 0.5, 0.3261], ["Si", "1b", 0, 0, 0.5], ["Si", "2h", 0.5, 0.5, 0.1532]], "relaxed_in": "r²SCAN", "starting_structure": "a calculated one from the Alexandria database"}, "values": {"unscreened_plasma_energy_of_free_electrons_eV": 3.81, "least_unscreened_plasma_energy_over_polarisations_eV": 3.01, "polarisation_of_plasmon_and_onset": "across c", "lowest_plasmon_eV": 16.72, "interband_onset_eV": null, "reflectance_percent": {"450 nm": 47, "550 nm": 57, "633 nm": 58, "650 nm": 58}, "permittivity_at_633_nm": {"ε1": -2.4, "ε2": 24}, "interband_ε2": {"0.5 eV": 45, "0.75 eV": 28, "1 eV": 21, "1.25 eV": 23, "1.5 eV": 33, "2 eV": 23, "3 eV": 11, "5 eV": 10}, "plasmonic_quality_−ε1/ε2_at_633_nm": 0.1, "colour_CIELAB": {"L*": 80, "a*": -2, "b*": 8, "C*": 9}, "sunlight_absorbed_by_an_opaque_piece_percent": 44, "daylight_through_a_10_nm_film_percent": 23, "width_of_hyperbolic_range_eV": 0.0, "absorption_of_a_small_sphere_in_water_um2_per_um3": {"400 to 700 nm": 17, "700 to 1350 nm": 4.6}, "mean_interband_ε2_from_800_to_2500_nm": 27}, "ground_state": {"method": "r²SCAN", "program": "dft", "energy_above_hull_meV_per_atom": 0, "magnetic_order": "none"}, "notes_on_the_results": {"notes": ["The free electrons' plasma energy is 3.81 eV (4.1 across c and 3.0 along c). The plasmon is given for light polarised across c, where the crystal conducts best. That polarisation's ε₁ first rises through zero at 0.97 eV, but with an ε₂ of 18 that is too damped to count as a plasmon. The lowest zero that is sharp, or has little loss, is the plasmon at 16.72 eV.", "Up to 8 eV, the mean ε₂ of the transitions between bands has local peaks of 34 at 1.6 eV and 13 at 4.4 eV. For light polarised across c, the ε₂ of the transitions between bands is already over 1 at 0.3 eV, the lowest energy that is looked at, so no onset is given. A clear window, in which it stays under 1 just above the plasmon, is looked for only where the plasmon lies under 5 eV.", "At 633 nm, by axis, ε is −5.8 + 26i across c and 4.4 + 20i along c. Depending on the polarisation, it reflects 62% across c and 50% along c, a contrast of 12 points.", "The absorption of a small sphere of it in water has no strong, clear peak between 0.5 and 5 eV, but rises to 50 μm² per μm³ by 5 eV. The sphere's plasmon needs ε₁ near −3.5 and a small ε₂.", "From 4.51 eV to 5.20 eV, ε₁ is negative for one polarisation and positive for another, and that is the widest of several such stretches. But to count as hyperbolic it has to be larger in size than ε₂ in both, and no such range is 0.05 eV wide. Within that stretch it comes nearest at 4.80 eV, where ε is −2.6 + 12i across c and 0.77 + 10i along c."]}, "run_times": {"this_property": ["r²SCAN single point with independent-particle optics (8 atoms, 486 k-points, 101 bands, k·p interpolation between the k-points): 69 s on 4 vCPUs (Intel Xeon)."]}}